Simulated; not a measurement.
{"formula": "MgPt6B3", "space_group": "Cm", "property": "orbital make-up of the electronic states", "method": {"name": "r²SCAN, with Löwdin's projections of the states", "program": "our DFT code", "known_error": "In our tests on 61 crystals, our DFT code and VASP agreed within 0.05 eV on a centre and 1 point on a share nine times in ten, but another choice of orbitals often changes a share by 10 to 60% of itself, and typically moves a centre by 0.1 eV, or by 0.3 for an early metal's d and 0.7 for a metal's p."}, "notes": ["Our DFT code projects the states on free atoms' orbitals, made orthogonal by Löwdin's method, and our own script averages over energy, so counts and shares are approximate.", "A shell's centre is the mean energy of the middle 80% of its filled states, over all its element's atoms, and its marks are the means around their 10% and 90% points. Its count includes its share of the bonds, so a formally empty shell has one too.", "Energies are from the Fermi level, and states are counted down to −12 eV, or −17 for B 2p. A shell may have gaps between its marks, so its centre is a mean and needn't be a level. Weight in a distant band can pull a mark far out, and the centre too.", "Densities of states are of both spins, and are converged to about 5%, except beside narrow peaks and in dips. Those at the Fermi level are averaged over about 0.1 eV, so beside a steep edge they take in its tail.", "The rest of the states lies in shells that aren't named, such as most elements' outer s, or in no orbital, as between the atoms. Most metals' empty p shells aren't projected on, so their neighbours' counts and shares take in part of that weight.", "These states are calculated without spin–orbit coupling, which would split Pt 5d."], "values": {"filled_shells": {"Pt 5d": {"electrons_per_atom": 8.9, "centre_eV": -4.07, "lower_mark_eV": -6.8, "upper_mark_eV": -1.7}, "B 2p": {"electrons_per_atom": 2.5, "centre_eV": -5.38, "lower_mark_eV": -7.7, "upper_mark_eV": -1.4}}, "states_at_the_fermi_level_per_eV_per_atom": 0.24, "mean_states_per_eV_per_atom_in_ranges_from_the_fermi_level": {"−1.5 to 0 eV": 0.36, "−0.3 to 0 eV": 0.23, "0 to 0.3 eV": 0.26, "0 to 1.5 eV": 0.28}, "shares_at_the_fermi_level_percent": {"Pt 5d": 48, "B 2p": 29, "the rest": 23}, "states_at_the_fermi_level_per_eV_per_atom_of_its_element": {"Pt 5d": 0.19, "B 2p": 0.23}}, "structure": {"cell": {"a": 5.579, "b": 9.461, "c": 5.433, "beta": 107.45}, "sites": [["Mg", "2a", 0, 0, 0], ["Pt", "2a", 0.4321, 0, 0.8713], ["Pt", "2a", 0.4964, 0, 0.3987], ["Pt", "4b", 0.224, 0.2632, 0.883], ["Pt", "4b", 0.4351, 0.3172, 0.4169], ["B", "2a", 0.156, 0, 0.4951], ["B", "4b", 0.0456, 0.3277, 0.1654]], "relaxed_in": "r²SCAN", "starting_structure": "a calculated one from the Alexandria database"}, "ground_state": {"method": "r²SCAN", "program": "our DFT code", "energy_above_hull_meV_per_atom": 32, "magnetic_order": "none"}, "notes_on_the_results": {"notes": ["Within 1.5 eV of the Fermi level the density of states, per eV and atom and averaged over about 0.1 eV, is highest (0.61) at the lower end of that range. Within 1.5 eV of the Fermi level it is lowest (0.18) at +0.50 eV."]}, "run_times": {"this_property": ["Our DFT code, r²SCAN single point with density of states (10 atoms, 448 k-points, 2,548-point k-mesh for the density of states): 1.8 min on 16 vCPUs (Intel Xeon)."]}}